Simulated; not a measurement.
{"formula": "Sc2TiCo5Si2", "space_group": "P4/mbm", "property": "electric field gradients and quadrupole couplings", "method": {"name": "r²SCAN", "program": "dft", "known_error": "In our tests on 74 crystals, none a known magnet or with a U, 83 quadrupole couplings lay typically 10% from the measured ones, but small ones can be far off, and in four salts with nearly degenerate d orbitals Fe's Mössbauer splittings were mostly 1.6 to 3 times too large."}, "notes": ["The gradients are for atoms at rest. Vzz is the tensor's principal value of largest size. A coupling is the size of eQVzz/h, for the isotope's tabulated quadrupole moment Q (Stone, IAEA, INDC(NDS)-0833, 2021). A site's number counts its element's sites in the structure's order.", "At Ti, Co1, Co2 and Si, a coarser mesh of k-points may change the gradient by up to a quarter, or by 0.04 × 10²¹ V/m² where it is small.", "The gradients are those of the magnetic state, whose order, uneven filling of the orbitals or slight distortion can give a site a gradient or an asymmetry that the structure's symmetry forbids. Where it makes a site's atoms differ, the largest is given. An NQR line leaves out the hyperfine field of that order, which would split it.", "The remaining notes are on the crystal's structure and ground state.", "r²SCAN puts the magnetic metals Cr, Fe and Co too low in energy beside many of their compounds, so one that has been made can seem unstable, most of all where that element is among its competing phases.", "r²SCAN can give a metal moments that are too large, or that the real one lacks, and can choose the wrong order."], "structure": {"cell": {"a": 9.293, "c": 3.101}, "sites": [["Sc", "4g", 0.1737, 0.6737, 0], ["Ti", "2a", 0, 0, 0], ["Co", "2c", 0, 0.5, 0.5], ["Co", "8j", 0.0636, 0.2082, 0.5], ["Si", "4g", 0.3746, 0.8746, 0]], "relaxed_in": "r²SCAN", "starting_structure": "a calculated one from the Alexandria database"}, "values": {"sites": {"Sc": {"Vzz_1e21_V_per_m2": -2.0, "asymmetry": 0.66, "Vzz_axis": "at right angles to c (towards a neighbouring Si)", "isotope": "45Sc", "quadrupole_coupling_size_MHz": 10.6, "highest_NQR_line_MHz": 2.17}, "Ti": {"Vzz_1e21_V_per_m2": -2.01, "asymmetry": 0.0, "isotope": "49Ti", "quadrupole_coupling_size_MHz": 12.0, "highest_NQR_line_MHz": 2.58}, "Co1": {"Vzz_1e21_V_per_m2": 7.22, "asymmetry": 0.17, "isotope": "59Co", "quadrupole_coupling_size_MHz": 73.4, "highest_NQR_line_MHz": 15.7}, "Co2": {"Vzz_1e21_V_per_m2": -3.83, "asymmetry": 0.67, "isotope": "59Co", "quadrupole_coupling_size_MHz": 38.9, "highest_NQR_line_MHz": 7.93}, "Si": {"Vzz_1e21_V_per_m2": 0.7, "asymmetry": 0.4}}}, "ground_state": {"method": "r²SCAN", "program": "dft", "energy_above_hull_meV_per_atom": 98, "magnetic_order": "ferromagnetic"}, "run_times": {"this_property": ["r²SCAN single point with electric field gradients, 2 runs (20 atoms, spin-polarised): 89 s (324 k-points) and 2.4 min (700 k-points) on 16 vCPUs (Intel Xeon)."]}}